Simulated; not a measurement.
{"formula": "Ca2LaAg2Al7", "space_group": "R-3m", "property": "surface energy and work function", "of": {"face": "(0 0 0 1)", "terminations": ["Al, with Ca at 0.64 Å beneath it as cut", "Ca, with 3 Al at 1.62 Å beneath it as cut"]}, "method": {"name": "r²SCAN on a slab", "program": "dft", "known_error": "In our r²SCAN tests, work functions were 0.2 eV too low on average and up to 0.7 (37 faces of 16 crystals), and five elements' mean surface energies within 21% of measurement; compounds' are untested."}, "notes": ["The surface stress is rough: in our test on one face of a metal, it went from 0.8 to 1.9 N/m with the mesh and the thickness.", "The cut breaks 32.7 Ca–Al (3.31 to 3.32 Å), 10.9 Al–Al (2.80 Å) and 10.9 Ca–Ca (3.50 Å) bonds per nm², for the two new faces together.", "The slab's two sides differ, so its energy and stress are their means, and any pair of numbers is in the order of the terminations.", "The slab is bare and stoichiometric. A learned potential (PET-OMat) chose its cut and starting positions, from which r²SCAN relaxed it, with its middle held. A reconstruction may have been missed, and no other thickness was tried."], "values": {"mean_surface_energy_J_per_m2": 1.07, "work_function_eV": [3.85, 1.83], "mean_tensile_surface_stress_averaged_over_directions_N_per_m": 1.3, "outer_atoms_move_out_from_slab_middle_A": [{"Al": -0.16}, {"Ca": -0.05}]}, "structure": {"cell": {"a": 5.635, "c": 26.812}, "sites": [["Ca", "6c", 0, 0, 0.1428], ["La", "3a", 0, 0, 0], ["Ag", "6c", 0, 0, 0.3358], ["Al", "3b", 0, 0, 0.5], ["Al", "18h", 0.1635, 0.8365, 0.2508]], "relaxed_in": "r²SCAN", "starting_structure": "a calculated one from the Open Quantum Materials Database", "slab": {"atoms": 24, "thickness_A": 17.9, "surface_cell": {"a": 5.64, "b": 5.64, "gamma": 120.0}}}, "ground_state": {"method": "r²SCAN", "program": "dft", "energy_above_hull_meV_per_atom": 7, "magnetic_order": "none"}, "notes_on_the_results": {"notes": ["Another cut of this face gives 1.01 J/m²."]}, "run_times": {"this_property": ["The learned potential PET-OMat, first guess at the structure, which DFT may not use (12 atoms): 13 s on 4 vCPUs (AMD EPYC).", "The learned potential PET-OMat, screening and relaxations of candidate slabs, 3 runs (at most 112 atoms): from 46 s (1 face) to 2.6 min (12 faces) on 16 vCPUs, summing to 4.3 min.", "r²SCAN relaxation in a fixed cell, 5 runs (cell with vacuum): from 20 s (24 atoms, 49 k-points, 4 steps) to 2.9 min (72 atoms, 16 k-points, 5 steps) on 16 vCPUs, summing to 6.1 min.", "r²SCAN single point, 10 runs: from 16 s (12 atoms, 800 k-points) to 70 s (72 atoms, 30 k-points, cell with vacuum) on 16 vCPUs (AMD EPYC), summing to 6.5 min.", "Together these used 4.5 vCPU-hours.", "These runs were for 5 cuts of its faces together."]}}